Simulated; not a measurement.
{"formula": "Te", "space_group": "C2/m", "property": "phonon spectrum", "method": {"name": "harmonic phonons by finite displacements in r²SCAN+rVV10", "program": "Our DFT code for the forces and phonopy 4.13 for the interpolation, with our own scripts for the force constants and sums", "known_error": "In our tests of r²SCAN, 11 of 136 crystals with a measured structure had an imaginary mode, and in 7 crystals whose lowest mode was at 20i to 73i cm⁻¹, VASP's lay within 9 cm⁻¹ of it."}, "notes": ["The force constants are from frozen waves at 14 distinct wavevectors, on a superlattice that is at least 11 Å across.", "The electrons are smeared by 0.15 eV, which weakens any anomaly that comes from the Fermi surface.", "The zone's boundary is listed only where a wave doubles the cell.", "In a metal an imaginary mode can depend on the functional: in our test on a compound without moments, one of about 70i cm⁻¹ in r²SCAN was a real 75 in PBEsol.", "The k-points can move a metal's low modes far: in our tests a denser mesh raised one by half in one metal, and made a large imaginary one real in another.", "The dispersion's lines are in the reciprocal axes of the conventional cell, and run from Γ up to the wave that doubles the primitive cell. A point with * is interpolated, which is least sure for the lowest branches, and can make a real mode imaginary.", "A negative frequency is an imaginary one.", "Wavevectors q are in the reciprocal axes of the conventional cell.", "The values leave out spin–orbit coupling."], "caution": "Some of these results are doubtful; see the notes after them.", "values": {"has_imaginary_modes": true, "most_imaginary_frequency_cm-1": -97, "most_imaginary_at": "Γ", "highest_frequency_cm-1": 158, "optical_frequencies_at_gamma_cm-1": [-97, -86, 42, 69, 90, 119], "frequencies_at_zone_boundary_cm-1": {"q = (1/2, 1/2, 1/2)": [28, 48, 53, 63, 76, 84, 99, 106, 118], "q = (1, 0, 1/2)": [36, 37, 54, 58, 70, 78, 96, 105, 125], "q = (0, 0, 1/2)": [37, 45, 56, 61, 89, 91, 133, 138, 158], "q = (1, 0, 0)": [40, 42, 61, 79, 80, 96, 104, 112, 138], "q = (1/2, 1/2, 0)": [48, 53, 58, 77, 78, 86, 104, 122, 133]}, "dispersion_cm-1": {"(ζ, 0, 0)": {"ζ = 0": [-97, -86, 0, 0, 0, 42, 69, 90, 119], "ζ = 1/4*": [-61, -32, 5, 11, 38, 67, 86, 104, 122], "ζ = 1/2": [25, 32, 57, 75, 93, 95, 102, 115, 130], "ζ = 3/4*": [40, 48, 68, 85, 90, 97, 109, 113, 136], "ζ = 1": [40, 42, 61, 79, 80, 96, 104, 112, 138]}, "(0, ζ, 0)": {"ζ = 0": [-97, -86, 0, 0, 0, 42, 69, 90, 119], "ζ = 1/4*": [12, 37, 63, 66, 86, 93, 107, 109, 131], "ζ = 1/2": [35, 43, 62, 71, 76, 87, 102, 109, 112], "ζ = 3/4*": [-24, 32, 49, 58, 62, 73, 88, 98, 106], "ζ = 1": [40, 42, 61, 79, 80, 96, 104, 112, 138]}, "(0, 0, ζ)": {"ζ = 0": [-97, -86, 0, 0, 0, 42, 69, 90, 119], "ζ = 1/8*": [-90, -77, 23, 29, 31, 65, 72, 99, 126], "ζ = 1/4*": [-70, -51, 42, 50, 58, 82, 100, 117, 140], "ζ = 3/8*": [-29, 25, 54, 61, 79, 90, 125, 132, 153], "ζ = 1/2": [37, 45, 56, 61, 89, 91, 133, 138, 158]}}, "density_of_states": {"bin_width_cm-1": 10, "percent_of_modes": [0, 2, 3, 6, 7, 8, 10, 10, 10, 11, 10, 8, 7, 2, 0, 0], "percent_imaginary": 4.2}, "mean_frequency_cm-1": null, "zero_point_energy_meV_per_atom": null, "vibrational_entropy_J_per_K_mol_atoms": null, "isochoric_heat_capacity_J_per_K_mol_atoms": null}, "measured": ["Measured on Te (P3221): highest zone-centre phonon 141 cm⁻¹ (Raman at room temperature).", "Measured on Te (phase not stated): highest zone-centre phonon 142 cm⁻¹ (single crystal, 300 K, transverse mode, E perpendicular to c, infrared reflectivity oscillator fit)."], "structure": {"cell": {"a": 7.538, "b": 4.272, "c": 5.968, "beta": 90.81}, "sites": [["Te", "2a", 0, 0, 0], ["Te", "4i", 0.3119, 0, 0.3381]], "relaxed_in": "r²SCAN+rVV10", "starting_structure": "a calculated one from the Materials Project"}, "ground_state": {"method": "r²SCAN+rVV10", "program": "our DFT code", "energy_above_hull_meV_per_atom": 58, "magnetic_order": "none"}, "notes_on_the_results": {"notes": ["The imaginary modes weren't calculated again with more k-points, although too few can make one where the bands are steep.", "There are imaginary modes at 1 of the 14 wavevectors that were calculated. The lowest calculated mode is 97i cm⁻¹ at Γ. It moves the atoms mostly along b. So the crystal, as calculated, would distort at 0 K, unless zero-point motion prevents it. Heat can make such a structure stable, which harmonic phonons can't show.", "The sums over the modes don't count as values, since they need every mode to be real. With every imaginary mode, which is 4.2% of all, taken as a real one of the same size, the sums over the zone give a mean frequency of 78 cm⁻¹, a zero-point energy of 14.5 meV per atom, and at 298 K an entropy of 52.3 and a heat capacity of 24.6 J/(K·mol of atoms).", "The remaining notes are on the crystal's structure and ground state.", "The crystal lies 58 meV per atom above another structure of this formula, a measured one (COD 9008580) in space group P3_221, whose strongest bonds, judged by their lengths, form chains.", "Spin–orbit coupling takes the ground state's density of states at the Fermi level from 0.16 to 0.20 per eV per atom."]}, "run_times": {"this_property": ["Our DFT code, r²SCAN+rVV10 single point, 67 runs: from 10 s (3 atoms, 1,536 k-points) to 82 s (12 atoms, 384 k-points) on 16 vCPUs, summing to 45 min.", "phonopy, phonon spectrum and thermal properties from given force constants (3 atoms): 1 s on 4 vCPUs (Intel Xeon).", "phonopy, phonon density of states from given force constants (3 atoms): 1 s on 4 vCPUs (Intel Xeon).", "phonopy, phonon dispersion from given force constants (3 atoms): 1 s on 4 vCPUs (Intel Xeon).", "Together these used 12 vCPU-hours."]}}